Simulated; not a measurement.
{"formula": "SrSc2Se4", "space_group": "Pnma", "property": "surface energy and band edges", "of": {"face": "(1 0 0)", "termination": "Sr, with Se at 0.43 Å beneath it as cut"}, "method": {"name": "r²SCAN+rVV10 on a slab, with HSE06 for the band edges that are marked so", "program": "dft", "known_error": "In our tests on ten faces, ionisation energies were on average 0.4 eV off in HSE06 and 0.8 in r²SCAN, and up to 1.1 and 1.7 too low (MgO), and seven faces' affinities 0.3 and 0.4 eV off on average, and up to 0.9 and 1.2; the surface energy is untested."}, "notes": ["The cut breaks 10.7 Sr–Se (3.18 to 3.28 Å) and 3.6 Sc–Se (2.77 Å) bonds per nm², for the two new faces together.", "The slab is bare and stoichiometric. A learned potential (PET-OMat) chose its cut and starting positions, from which r²SCAN+rVV10 relaxed it, with its middle held. A reconstruction may have been missed.", "The remaining notes are on the crystal's structure and ground state.", "The gap in r²SCAN+rVV10 is typically 20 to 30% too narrow, by our tests."], "structure": {"cell": {"a": 12.181, "b": 3.941, "c": 14.275}, "sites": [["Sr", "4c", 0.238, 0.25, 0.1691], ["Sc", "4c", 0.0574, 0.25, 0.3901], ["Sc", "4c", 0.0819, 0.25, 0.9031], ["Se", "4c", 0.0899, 0.25, 0.5747], ["Se", "4c", 0.2969, 0.25, 0.8406], ["Se", "4c", 0.3759, 0.25, 0.5287], ["Se", "4c", 0.4709, 0.25, 0.2846]], "relaxed_in": "r²SCAN+rVV10", "starting_structure": "a calculated one from the Alexandria database", "slab": {"atoms": 56, "thickness_A": 24.4, "surface_cell": {"a": 3.94, "b": 14.28, "gamma": 90.0}}}, "values": {"surface_energy_J_per_m2": 0.71, "ionisation_energy_eV": 4.55, "electron_affinity_eV": 3.25, "ionisation_energy_hse06_eV": 4.77, "electron_affinity_hse06_eV": 2.97, "gap_at_face_eV": 1.29, "tensile_surface_stress_averaged_over_directions_N_per_m": -0.1, "outer_atoms_move_out_from_slab_middle_A": {"Sr": -0.44}}, "ground_state": {"method": "r²SCAN+rVV10", "program": "dft", "energy_above_hull_meV_per_atom": 0, "magnetic_order": "none"}, "run_times": {"this_property": ["The learned potential PET-OMat, first guess at the structure, which DFT may not use (28 atoms): 10 s on 4 vCPUs (AMD EPYC).", "The learned potential PET-OMat, screening and relaxations of candidate slabs, 3 runs (at most 128 atoms): from 55 s (1 face) to 7.2 min (13 faces) on 16 vCPUs (AMD EPYC), summing to 11 min.", "r²SCAN+rVV10 relaxation in a fixed cell, 6 runs (cell with vacuum): from 33 s (28 atoms, 10 k-points, 5 steps) to 3.3 min (56 atoms, 10 k-points, 7 steps) on 16 vCPUs (Intel Xeon), summing to 11 min.", "r²SCAN+rVV10 single point, 9 runs: from 22 s (28 atoms, 36 k-points) to 3.7 min (84 atoms, 12 k-points, cell with vacuum) on 16 vCPUs (Intel Xeon), summing to 13 min.", "r²SCAN+rVV10 single point, 4 runs (28 atoms): from 30 s (4 k-points, cell with vacuum) to 67 s (24 k-points) on 4 vCPUs (Intel Xeon), summing to 3.3 min.", "r²SCAN+rVV10 single point with band energies, 4 runs: from 16 s (28 atoms, 24 k-points, bands at 1 k-point) to 5.8 min (84 atoms, 12 k-points, bands at 15 k-points, cell with vacuum) on 16 vCPUs (Intel Xeon), summing to 12 min.", "r²SCAN+rVV10 single point with band energies (28 atoms, 12 k-points, bands at 1 k-point): 42 s on 4 vCPUs (Intel Xeon).", "HSE06 single point with band energies (28 atoms, 12 k-points, bands at 1 k-point): 58 s on 32 vCPUs (Intel Xeon).", "HSE06 single point, 3 runs (4 k-points, cell with vacuum): from 1.7 min (28 atoms) to 2.8 min (56 atoms) on 16 vCPUs (Intel Xeon), summing to 6.9 min.", "Together these used 15 vCPU-hours.", "These runs were for 3 cuts of its faces together."]}}